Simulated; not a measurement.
{"property": "core-level binding energies and their shifts (XPS)", "surface": "hydroxylated wurtzite ZnO(0001), with 5.6 bridging OH per nm²", "species": "What this step leaves on the surface.", "step": "First ligand exchange, on hydroxylated wurtzite ZnO(0001), with 5.6 bridging OH per nm²: InEt₃ binds at O–H and loses Et as C₂H₆", "equation": "O–H* + InEt₃ → O–InEt₂* + C₂H₆", "notation": "A star marks what is bound to the surface. Et is ethyl.", "molecules": ["InEt₃, triethylindium", "C₂H₆, ethane"], "structure_from": "r²SCAN+rVV10 in our DFT code relaxed it, after a search with a learned potential. In that functional the step's energy is -2.45 eV, where a negative one is downhill. That doesn't show that the step occurs, and the product may have lower forms.", "series": ["Core levels after a step on several surfaces: InEt₃ binds at X–H and loses Et as C₂H₆, changing the surface", "Core levels after a step on hydroxylated wurtzite ZnO(0001), with 5.6 bridging OH per nm²: MEt₃ binds at O–H and loses Et as C₂H₆, changing the central atom M", "Core levels after a step on hydroxylated wurtzite ZnO(0001), with 5.6 bridging OH per nm²: InL₃ binds at O–H and loses L as HL, changing the ligand L"], "slab": "The slab was cut from the bulk crystal, with 4 bilayers, of which the lowest 2 are held. It has one OH for every two top Zn, at places that were sought with the learned potential PET-MAD and ranked in r²SCAN+rVV10. Its back has H on half of the O, which fills its bands. Here its cell has 54 O, 48 Zn, 21 H, In and 4 C in all, on 1.08 nm², which makes 0.92 of the added species per nm². The slab is undoped, so the field of the crystal's spontaneous polarisation isn't screened by carriers.", "definition": "A binding energy is the energy that takes one electron out of that atom's core shell, with the other electrons relaxed and the nuclei held, as in the main line of an X-ray photoelectron spectrum (XPS). It counts from the clean face's vacuum level, with the substrate's own lines held where they are on the clean face, as spectra are aligned in practice. A measured spectrum counts from the sample's Fermi level, and so lies several eV lower, so it's the distances between the lines here, the substrate's included, that compare with one. A shift is this line less the other, so that a positive one is a higher binding energy. Its initial-state part is the change in the depth of the shell's Kohn–Sham level without a hole, and its final-state part is the rest, which is negative where the hole is better screened. Satellites, multiplets and vibrations are left out.", "method": "Plane-wave PAW DFT in VASP 6.6.1, in r²SCAN, HSE06 and PBEsol, all on that one structure, with a cutoff of 450 eV, real-space projectors, Gaussian smearing of 0.05 eV, the Γ point, and the Coulomb kernel cut off across the vacuum. The PAW files are O, Zn, H, In_d and C. Each energy is the difference of two self-consistent total energies, with and without the hole (ΔSCF). The hole is spherical and has no spin, and the rest of the core is frozen. The runs have no spin. The electron leaves the slab. Our own classical correction turns the thin slab, with a hole in every cell, into a thick solid with one hole. It treats the hole as a charge in a layered dielectric (after Komsa and Pasquarello, Phys. Rev. Lett. 110, 095505, 2013), whose permittivity is the slab's own answer to a field in r²SCAN. With a hole the bands' fillings are held, with few or no empty bands, so VASP's warnings of too few bands and of their order are expected. The energy is minimised until a step gains under 3 meV, or for at most 16 steps (twice, if those still gain over 30), in PBEsol from the ground state's orbitals, and then in each other functional from the last one's. That aims at the state which grows out of the ground state, though where the hole pulls an empty level down, electrons can drift into it. Charges are Bader's, from critic2, and count the hole's own. They're only a rough guide to a shift, since a hole makes its atom's basin swell, and the border between two atoms of one element moves easily. So a species' gain of Bader electrons overstates what the hole draws from the slab, most of all where its atom is bonded to the surface. A bond here is a distance within about 0.4 Å of the sum of two covalent radii.", "scale": "The calculation gives only differences, so each functional is made to match one measured line of each element, which no shift depends on: In 3d5/2 at 443.9 eV from the Fermi level in indium (as given by the X-Ray Data Booklet), with HSE06 made to match r²SCAN on InMe3 gas instead; C 1s at 290.84 eV in CH4 gas (as given by Wang and Chong, 2025); O 1s at 539.9 eV in H2O gas (as given by Ozaki et al., 2016); Zn 2p3/2 at 1021.8 eV from the Fermi level in zinc (as given by the X-Ray Data Booklet), with HSE06 made to match r²SCAN on ZnMe2 gas instead. ", "known_errors": "Our lab check was on OH, water and small molecules on oxides, half of them on TiO₂. r²SCAN missed 14 measured shifts between two lines of one element in one sample by 0.30 eV on average, or 11% of their mean size (HSE06 by 0.31 eV and PBEsol by 0.29 eV), and by 1.1 at most, and had the right sign in 14 of the 14 of 0.2 eV or more. It missed 4 distances between lines of unlike elements by 0.34 eV on average, or 0.16% (HSE06 by 0.26 eV and PBEsol by 0.53 eV), and by 0.5 at most. That met our own marks. It had no case like this one, with such a species on this sort of substrate, so these values' errors may be larger. The scale of In and Zn is set in a metallic crystal, and carries over to other materials less well. On such scales r²SCAN's binding energies of gases were off from measurements by -0.1 to +0.1 eV for Sn, -1.2 to -0.3 eV for Ti, -1.1 to -0.3 eV for Cr, +0.3 to +0.4 eV for Fe and +0.2 to +0.9 eV for Co (at most 0.3%), and no other element was tested. A distance between such a line and another element's has that error too, and shifts between like compounds should be surer. On the molecules by which we chose the PAW files, r²SCAN's shifts differed on average from those of all-electron PySCF, whose whole core relaxes, by 0.04 eV for In (2%; 3 molecules; 0.08 eV in the final-state part alone), 0.05 eV for C (1%; 10 molecules; 0.03 eV in the final-state part alone), 0.03 eV for O (2%; 8 molecules; 0.05 eV in the final-state part alone) and 0.14 eV for Zn (6%; 3 molecules; 0.29 eV in the final-state part alone). In tests on a few insulators and semiconductors, a line moved by 0.03 eV on average and 0.16 at most with the holes twice as far apart, at the same coverage (21 holes, in PBEsol); by 0.03 eV on average and 0.10 at most with a thicker slab (9 holes, in PBEsol); by 0.01 eV on average and 0.08 at most with a finer k-mesh (15 holes, in PBEsol); by 0.03 eV on average and 0.13 at most with a cutoff of 600 eV and exact projectors (9 holes, in r²SCAN). Between our thin slabs of one compound, the distance of the substrate's own lines from each other varies by up to about 0.4 eV (0.7 in SrTiO₃). No shift of a surface species from a free molecule was checked against measurements, and such a one also has the error of the face's vacuum level. The lines are for this coverage, and include the field of the species in the other cells. In three PBEsol tests outside metals, a quarter of the coverage moved a line by 0.14 to 0.37 eV, or 14 to 27% of the species' change to the vacuum level. A line also depends on its structure: bonds 0.02 Å shorter moved one molecule's Hf 4f by 0.22 eV.", "substrate": {"about": "Its own lines are of a hole on one atom near the clean slab's middle, which is only 5 Å under its outermost atoms, moved by their initial-state shifts to the mean of that element's atoms there.", "doubt": "This polar slab has a field of its own, which tilted the inner levels by about 0.14 eV a bilayer in a PBEsol test of one ending. That lowers the top's lines against the substrate's own by roughly 0.2 eV, which isn't taken out, and can be most of a shift.", "binding_energy_eV": {"Zn 2p3/2": {"r²SCAN": 1024.07, "HSE06": 1024.06, "PBEsol": 1024.09}, "O 1s": {"r²SCAN": 533.28, "HSE06": 533.11, "PBEsol": 533.52}}, "standard_deviation_of_those_atoms'_levels_in_r²SCAN_eV": {"Zn": 0.13, "O": 0.07}, "electronic_permittivity_in_the_slab's_middle_in_r²SCAN": 4.6, "change_of_the_vacuum_level_from_the_clean_face's_in_r²SCAN_eV": 0.88}, "lines": [{"line": "In 3d5/2", "atom": "In1", "which_is": "In in C4H10In, bonded to 2 C, and to 2 O of the surface", "atoms_like_it_with_itself": 1, "bond_lengths_ang": {"C": [2.18, 2.19], "surface O": [2.12, 2.18]}, "height_over_the_clean_face's_outermost_heavy_atom_ang": 1.6, "binding_energy_eV": {"r²SCAN": 447.3, "HSE06": 447.31, "PBEsol": 447.27}, "shifts": [{"from": "free InEt3's In bonded to 3 C", "eV": {"r²SCAN": -2.83, "HSE06": -2.83, "PBEsol": -2.86}, "initial-state_part_in_r²SCAN_eV": -1.75, "final-state_part_in_r²SCAN_eV": -1.08}], "in_r²SCAN": {"bader_charge_without_and_with_the_hole_e": [1.41, 1.78], "species'_gain_of_bader_electrons_with_the_hole": 0.26, "correction_for_the_hole's_images_already_included_eV": 3.28}}, {"line": "C 1s", "atom": "C2", "which_is": "C in C4H10In, bonded to 2 H, C and In", "atoms_like_it_with_itself": 2, "bond_lengths_ang": {"H": [1.09, 1.09], "C": [1.53], "In": [2.18]}, "height_over_the_clean_face's_outermost_heavy_atom_ang": 2.7, "binding_energy_eV": {"r²SCAN": 287.24, "HSE06": 287.31, "PBEsol": 287.34}, "shifts": [{"from": "free InEt3's C bonded to 2 H, C and In", "eV": {"r²SCAN": -2.02, "HSE06": -2.0, "PBEsol": -2.07}, "initial-state_part_in_r²SCAN_eV": -1.03, "final-state_part_in_r²SCAN_eV": -0.99}], "in_r²SCAN": {"bader_charge_without_and_with_the_hole_e": [-0.32, -1.11], "species'_gain_of_bader_electrons_with_the_hole": 0.17, "correction_for_the_hole's_images_already_included_eV": 3.46}}, {"line": "C 1s", "atom": "C3", "which_is": "C in C4H10In, bonded to 3 H and C", "atoms_like_it_with_itself": 2, "bond_lengths_ang": {"H": [1.1, 1.1, 1.1], "C": [1.53]}, "height_over_the_clean_face's_outermost_heavy_atom_ang": 1.7, "binding_energy_eV": {"r²SCAN": 288.17, "HSE06": 288.23, "PBEsol": 288.11}, "shifts": [{"from": "free InEt3's C bonded to 3 H and C", "eV": {"r²SCAN": -2.09, "HSE06": -2.04, "PBEsol": -2.17}, "initial-state_part_in_r²SCAN_eV": -0.77, "final-state_part_in_r²SCAN_eV": -1.32}], "in_r²SCAN": {"bader_charge_without_and_with_the_hole_e": [0.12, -1.11], "species'_gain_of_bader_electrons_with_the_hole": 0.11, "range_of_the_like_atoms'_initial-state_shifts_from_this_one_eV": [0.0, 0.09], "correction_for_the_hole's_images_already_included_eV": 3.3}}, {"line": "O 1s", "atom": "O4", "which_is": "surface O bonded to H and Zn, and to In of the species", "atoms_like_it_with_itself": 1, "bond_lengths_ang": {"H": [0.97], "Zn": [1.97], "species In": [2.18]}, "hydrogen_bonds": ["donated to O, 2.05 Å from the H"], "height_over_the_clean_face's_outermost_heavy_atom_ang": 0.5, "binding_energy_eV": {"r²SCAN": 534.12, "HSE06": 534.05, "PBEsol": 534.14}, "shifts": [{"from": "the substrate's own line", "eV": {"r²SCAN": 0.84, "HSE06": 0.93, "PBEsol": 0.62}, "initial-state_part_in_r²SCAN_eV": -0.11, "final-state_part_in_r²SCAN_eV": 0.95}], "in_r²SCAN": {"bader_charge_without_and_with_the_hole_e": [-1.34, -0.86], "correction_for_the_hole's_images_already_included_eV": 3.11}}, {"line": "Zn 2p3/2", "atom": "Zn5", "which_is": "surface Zn bonded to 4 O", "atoms_like_it_with_itself": 3, "bond_lengths_ang": {"O": [1.96, 2.01, 2.02, 2.06]}, "height_over_the_clean_face's_outermost_heavy_atom_ang": -1.3, "binding_energy_eV": {"r²SCAN": 1024.64, "HSE06": 1024.72, "PBEsol": 1024.57}, "shifts": [{"from": "the substrate's own line", "eV": {"r²SCAN": 0.57, "HSE06": 0.66, "PBEsol": 0.48}, "initial-state_part_in_r²SCAN_eV": 0.38, "final-state_part_in_r²SCAN_eV": 0.19}], "in_r²SCAN": {"bader_charge_without_and_with_the_hole_e": [1.29, 1.85], "range_of_the_like_atoms'_initial-state_shifts_from_this_one_eV": [-0.19, 0.1], "correction_for_the_hole's_images_already_included_eV": 2.9}}, {"line": "O 1s", "atom": "O6", "which_is": "surface O bonded to 3 Zn, and to In of the species", "atoms_like_it_with_itself": 1, "bond_lengths_ang": {"Zn": [2.04, 2.04, 2.17], "species In": [2.12]}, "height_over_the_clean_face's_outermost_heavy_atom_ang": -0.1, "binding_energy_eV": {"r²SCAN": 532.4, "HSE06": 532.26, "PBEsol": 532.66}, "shifts": [{"from": "the substrate's own line", "eV": {"r²SCAN": -0.88, "HSE06": -0.85, "PBEsol": -0.87}, "initial-state_part_in_r²SCAN_eV": -0.74, "final-state_part_in_r²SCAN_eV": -0.14}], "in_r²SCAN": {"bader_charge_without_and_with_the_hole_e": [-1.27, -0.81], "correction_for_the_hole's_images_already_included_eV": 3.05}}, {"line": "O 1s", "atom": "O7", "which_is": "surface O bonded to H and 2 Zn", "atoms_like_it_with_itself": 1, "bond_lengths_ang": {"H": [0.96], "Zn": [2.06, 2.08]}, "hydrogen_bonds": ["accepted from O, 2.05 Å from the H"], "height_over_the_clean_face's_outermost_heavy_atom_ang": 0.2, "binding_energy_eV": {"r²SCAN": 534.46, "HSE06": 534.4, "PBEsol": 534.52}, "shifts": [{"from": "the substrate's own line", "eV": {"r²SCAN": 1.18, "HSE06": 1.28, "PBEsol": 1.0}, "initial-state_part_in_r²SCAN_eV": 0.18, "final-state_part_in_r²SCAN_eV": 1.0}], "in_r²SCAN": {"bader_charge_without_and_with_the_hole_e": [-1.28, -0.81], "correction_for_the_hole's_images_already_included_eV": 3.03}}], "agreement_of_the_functionals": {"shifts_whose_sign_they_agree_on": 7, "shifts_whose_sign_they_disagree_on": 0, "their_mean_span": "0.15 eV, or 10% of the shifts' mean size"}, "clean_face's_top_atoms'_binding_energies_in_r²SCAN_eV": ["O bonded to H and 3 Zn, 0.0 Å deep: 534.63", "Zn bonded to 5 O, 1.1 Å deep: 1024.53", "Zn bonded to 4 O, 1.4 Å deep: 1024.38", "O bonded to 4 Zn, 1.7 Å deep: 533.29", "O bonded to 4 Zn, 2.1 Å deep: 533.06"], "structure": {"about": "In Å, with z along the outward normal. The atoms with lines are numbered, and the rest of the species and the slab's nearest atoms follow.", "cell_ang": [[11.174, 0.0, 0.0], [-5.587, 9.677, 0.0], [0.0, 0.0, 25.0]], "atoms": ["In1 0.00 0.00 0.00", "C2 1.82 -0.57 1.06", "C3 2.97 -0.81 0.09", "O4 -0.52 -1.81 -1.10", "Zn5 1.58 -3.69 -2.89", "O6 0.67 1.09 -1.69", "O7 0.38 -4.55 -1.45", "C -2.06 2.36 0.06", "C -1.99 0.85 0.29", "H -3.09 2.74 0.08", "H -1.63 2.64 -0.92", "H -1.50 2.92 0.81", "H -2.62 0.32 -0.44", "H -2.38 0.59 1.28", "H 2.74 -1.62 -0.62", "H 3.18 0.09 -0.51", "H 3.90 -1.07 0.60", "H 2.07 0.21 1.78", "H 1.61 -1.48 1.64", "H 0.71 -5.16 -0.79", "H -0.19 -2.68 -0.83", "O -0.17 -3.52 -3.73", "Zn -1.10 -1.97 -2.97", "O 2.67 -5.31 -3.35", "O 2.60 -1.99 -3.27", "Zn 1.63 -0.24 -2.90", "Zn -0.89 1.16 -3.00", "Zn -0.98 -5.12 -2.93", "Zn 1.55 2.80 -2.69", "H 0.62 -8.40 -0.72", "H 6.03 -1.93 -0.67", "O -0.13 -0.48 -3.76", "O 2.77 1.32 -3.44", "H 0.44 4.43 -0.68", "O 0.66 -8.38 -1.68", "O -0.17 2.83 -3.72", "Zn -0.98 4.43 -3.00", "Zn 1.55 -10.12 -2.78", "O 0.57 4.43 -1.63", "Zn 4.57 -1.97 -2.96", "Zn 1.70 -7.00 -2.94", "O 2.77 -8.58 -3.43", "O -0.10 -6.72 -3.66"]}, "run_times": ["the ground state of a slab in VASP, in PBEsol and then r²SCAN and then HSE06, with its answer to a field (128 atoms): 1,471 s on 16 vCPUs (Intel Xeon).", "a core hole of a slab in VASP, in PBEsol and then r²SCAN and then HSE06, 7 runs (128 atoms): 1,106 to 2,286 s each on 16 vCPUs (AMD EPYC, Intel Xeon)."]}